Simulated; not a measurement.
{"formula": "Ni2O(SO4)", "space_group": "I4_1/amd", "property": "band gap and magnetic moments under pressure", "method": {"name": "r²SCAN+U (U = 2.4 eV on Ni), from cells of slightly less and more volume with the shape and atoms relaxed, at 0 K", "program": "dft", "known_error": "In our tests of r²SCAN on nine mostly stiff crystals without moments, the gap's dE/d ln V was on average 1.0 eV from the measured one and its dE/dP 7 meV per GPa, though a soft crystal's error per GPa can be many times that, and those tests say nothing of a magnet's slopes."}, "notes": ["The remaining notes are on the crystal's structure and ground state.", "In our tests on oxides of divalent Mn or Ni, the gap in r²SCAN with a U was mostly too narrow, by up to 1.8 eV.", "r²SCAN+U can choose the wrong magnetic order, or give one to a crystal that really has none."], "caution": "Some of these results are doubtful; see the notes after them.", "structure": {"origin_choice": 2, "cell": {"a": 5.422, "c": 11.876}, "sites": [["Ni", "8c", 0, 0, 0], ["S", "4b", 0, 0.25, 0.375], ["O", "4a", 0, 0.75, 0.125], ["O", "16h", 0, 0.0239, 0.3059]], "relaxed_in": "r²SCAN+U (U = 2.4 eV on Ni)", "starting_structure": "a calculated one from the Alexandria database"}, "values": {"gap_slope_with_pressure_meV_per_GPa": -1.2, "gap_slope_with_log_volume_eV": 0.17, "least_direct_gap_slope_with_log_volume_eV": 0.17, "log_moment_slope_with_log_volume": 0.05, "hydrostatic_bulk_modulus_GPa": 142}, "ground_state": {"method": "r²SCAN+U", "program": "dft", "energy_above_hull_meV_per_atom": 73, "band_gap_eV": 2.95, "magnetic_order": "antiferromagnetic"}, "notes_on_the_results": {"notes": ["With 2% less and more volume (steps of 0.02 in ln V), and the shape and atoms relaxed, in the same magnetic order, the pressure changes by +2.97 and −2.70 GPa, which is a bulk modulus of 142 GPa. Each 1% of volume changes a by 0.29% and c by 0.42%.", "The r²SCAN+U gap changes by −6 meV when squeezed and by +1 meV when stretched, so dE/d ln V is 0.17 eV and dE/dP is −1.2 meV per GPa. The two sides differ, so that slope is rough.", "The least direct gap changes by −6 meV when squeezed and by +1 meV when stretched, so its dE/d ln V is 0.17 eV and its dE/dP is −1.2 meV per GPa. The two sides differ, so that slope is rough.", "The integral of the spin density's size, which is 0.49 μB per atom, changes by −0.10% when squeezed and by +0.09% when stretched, so d ln m/d ln V is 0.05.", "A slope of under 1 eV in the volume is within the method's error, so even its sign is unsure."]}, "run_times": {"this_property": ["r²SCAN+U relaxation in a fixed cell, 5 runs (16 atoms, 200 k-points, spin-polarised): from 12 s (3 steps) to 34 s (4 steps) on 16 vCPUs, summing to 1.8 min.", "r²SCAN+U single point with band energies, 3 runs (16 atoms, 200 k-points, spin-polarised): from 17 s (bands at 68 k-points) to 29 s (bands at 67 k-points) on 16 vCPUs (Intel Xeon), summing to 63 s.", "Together these used 46 vCPU-minutes."]}}